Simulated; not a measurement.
{"formula": "Na3ThBr7", "space_group": "Cm", "property": "Bader charges", "method": {"name": "r²SCAN+rVV10, with Bader's analysis of the density", "program": "our DFT code", "known_error": "In our tests on over 100 crystals, our DFT code's and VASP's mean charges of an element differed by 0.01 e in the median, and by about 0.3 e at most, in perchlorates, where our DFT code's match a calculation with all the electrons."}, "notes": ["A Bader charge is not an oxidation state: in a salt it's usually smaller, and in an alloy it also counts how the atoms share the space.", "Our own script averages the atoms' charges, and gives any maximum of the density on a bond between two like atoms of a non-metal or metalloid to those atoms.", "The values leave out spin–orbit coupling.", "The remaining notes are on the crystal's structure and ground state.", "The gap of a halide in r²SCAN+rVV10 is typically 25 to 35% too narrow, by our tests.", "With spin–orbit coupling a gap in r²SCAN+rVV10 is usually too narrow, so it needn't be nearer the real one than the gap without."], "values": {"mean_charges_e": {"Na": 0.88, "Th": 2.48, "Br": -0.73}, "mean_basin_volumes_Å3": {"Na": 10.1, "Th": 21.3, "Br": 40.9}}, "structure": {"cell": {"a": 12.18, "b": 8.691, "c": 7.85, "beta": 118.16}, "sites": [["Na", "2a", 0, 0, 0], ["Na", "4b", 0.0196, 0.2814, 0.4563], ["Th", "2a", 0.6192, 0, 0.0397], ["Br", "2a", 0.4168, 0, 0.1426], ["Br", "2a", 0.7043, 0, 0.7455], ["Br", "2a", 0.8989, 0, 0.2672], ["Br", "4b", 0.1828, 0.2274, 0.2807], ["Br", "4b", 0.4576, 0.2274, 0.765]], "relaxed_in": "r²SCAN+rVV10", "starting_structure": "a calculated one from the Alexandria database"}, "ground_state": {"method": "r²SCAN+rVV10", "program": "our DFT code", "energy_above_hull_meV_per_atom": 57, "magnetic_order": "none"}, "notes_on_the_results": {"notes": ["The basins leave out 8% of the cell, where the density is under 0.001 electrons per bohr³."]}, "run_times": {"this_property": ["Our DFT code, r²SCAN+rVV10 single point with Bader charges (11 atoms, 5×5×5 k-mesh): 13 s on 16 vCPUs (Intel Xeon)."]}}